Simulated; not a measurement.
{"material": "amorphous HfO₂ on 4H-SiC", "family": "amorphous insulators on GaN and silicon carbide", "design": {"channel": "4H-SiC", "host": "Hf", "guest": null, "share": 0.3, "nitrogen": 0}, "what": "one periodic stack of amorphous HfO₂ and 4H-SiC(0001), with two interfaces", "formula": "Hf31C120H24O74Si120", "method": "Quenched from the melt with the learned potential PET-MAD, and partly relaxed in r²SCAN with the channel's inner planes held. The barriers use this stack's line-up, HSE06 edges for the channel, and dielectric-dependent PBE0 edges for the vibrating glass. The channel is two mirrored halves, whose backs are capped with hydrogen and face each other across a gap.", "check_against_measurements": {"summary": "Barriers for holes were compared with 18 photoemission values from three groups, mostly of simple oxides on GaN. A change of insulator within one group's values was 0.63 eV off, against 1.03 eV for predicting no change, but among the metal oxides alone it was hardly better than predicting no change. Barriers for electrons failed the same check (1.6 eV off, no better than no change), and oxynitrides, the interface's own dipole and the other properties are unchecked.", "properties": {"barrier for holes": {"bar": "missed, with an error in a change of 0.63 eV, where 0.5 was allowed and predicting no change gives 1.03", "least_change_taken_as_resolved": "0.65 eV"}}, "failed": {"barrier for electrons": "an error in a change of 1.63 eV, against a bar of 0.50 and 1.60 for predicting no change"}}, "caveats": ["The hybrid's gaps of these glasses can miss those of real films by about 2 eV either way. Silica's is 9.9 eV against a measured 8.9 (Afanas'ev and Stesmans, 2000), and MgO's barriers on GaN are 2.3 eV for holes and 0.1 for electrons, against a measured 1.2 and 2.8 (Supardan and colleagues, 2019)."], "caution": "Some of these results are doubtful; see the notes after them.", "against_photoemission": "In this design's mean, the insulator's conduction edge over the channel's valence edge is 0.43 eV above one group's measured value, and the barrier for holes is 0.51 eV above one group's measured value.", "quench_ps": 13.8, "barriers_ev": {"electrons": 0.958, "holes": 2.14}, "r2scan_gap_at_one_k_point_ev": 3.131, "largest_force_left_ev_angstrom": 0.323, "structure_from_learned_potential": {"lattice_angstrom": [[9.228, 5.328, 0.0], [-9.228, 5.328, 0.0], [0.0, 0.0, 43.589]], "sites_fractional": [["Si", 0.9987, 0.4981, 0.6296], ["Si", 0.1648, 0.8297, 0.6284], ["Si", 0.0004, 0.9998, 0.6285], ["Si", 0.166, 0.3334, 0.6287], ["Si", 0.3329, 0.665, 0.6297], ["Si", 0.336, 0.1661, 0.6285], ["Si", 0.4981, 0.4983, 0.6295], ["Si", 0.6637, 0.8283, 0.6291], ["Si", 0.5008, 0.0007, 0.6287], ["Si", 0.668, 0.3341, 0.6286], ["Si", 0.8345, 0.6654, 0.63], ["Si", 0.8322, 0.163, 0.6286], ["C", 0.1663, 0.6646, 0.6149], ["C", 0.333, 0.998, 0.6146], ["C", 0.1683, 0.1664, 0.6147], ["C", 0.3324, 0.499, 0.6144], ["C", 0.4993, 0.8329, 0.6148], ["C", 0.5002, 0.333, 0.6146], ["C", 0.6668, 0.6644, 0.6152], ["C", 0.8321, 0.9965, 0.6147], ["C", 0.6675, 0.1662, 0.6144], ["C", 0.8338, 0.4998, 0.6145], ["C", 0.9996, 0.8332, 0.6145], ["C", 0.9979, 0.331, 0.6148], ["Si", 0.1666, 0.6662, 0.5713], ["Si", 0.3333, 0.9995, 0.571], ["Si", 0.1672, 0.1668, 0.5711], ["Si", 0.3331, 0.4999, 0.5712], ["Si", 0.4997, 0.8332, 0.5712], ["Si", 0.4999, 0.3335, 0.5711], ["Si", 0.6668, 0.6662, 0.5715], ["Si", 0.8329, 0.9992, 0.571], ["Si", 0.6671, 0.1667, 0.571], ["Si", 0.8334, 0.5001, 0.5712], ["Si", 0.9996, 0.8332, 0.5711], ["Si", 0.9994, 0.3331, 0.5712], ["C", 0.1667, 0.5, 0.5566], ["C", 0.3333, 0.8333, 0.5566], ["C", 0.1667, 1.0, 0.5566], ["C", 0.3333, 0.3333, 0.5566], ["C", 0.5, 0.6667, 0.5566], ["C", 0.5, 0.1667, 0.5566], ["C", 0.6667, 0.5, 0.5566], ["C", 0.8333, 0.8333, 0.5566], ["C", 0.6667, 1.0, 0.5566], ["C", 0.8333, 0.3333, 0.5566], ["C", 0.0, 0.6667, 0.5566], ["C", 0.0, 0.1667, 0.5566], ["Si", 0.1667, 0.5, 0.5132], ["Si", 0.3333, 0.8333, 0.5132], ["Si", 0.1667, 1.0, 0.5132], ["Si", 0.3333, 0.3333, 0.5132], ["Si", 0.5, 0.6667, 0.5132], ["Si", 0.5, 0.1667, 0.5132], ["Si", 0.6667, 0.5, 0.5132], ["Si", 0.8333, 0.8333, 0.5132], ["Si", 0.6667, 1.0, 0.5132], ["Si", 0.8333, 0.3333, 0.5132], ["Si", 0.0, 0.6667, 0.5132], ["Si", 0.0, 0.1667, 0.5132], ["C", 0.1667, 0.6667, 0.4987], ["C", 0.3333, 0.0, 0.4987], ["C", 0.1667, 0.1667, 0.4987], ["C", 0.3333, 0.5, 0.4987], ["C", 0.5, 0.8333, 0.4987], ["C", 0.5, 0.3333, 0.4987], ["C", 0.6667, 0.6667, 0.4987], ["C", 0.8333, 0.0, 0.4987], ["C", 0.6667, 0.1667, 0.4987], ["C", 0.8333, 0.5, 0.4987], ["C", 0.0, 0.8333, 0.4987], ["C", 0.0, 0.3333, 0.4987], ["Si", 0.1667, 0.6667, 0.4554], ["Si", 0.3333, 0.0, 0.4554], ["Si", 0.1667, 0.1667, 0.4554], ["Si", 0.3333, 0.5, 0.4554], ["Si", 0.5, 0.8333, 0.4554], ["Si", 0.5, 0.3333, 0.4554], ["Si", 0.6667, 0.6667, 0.4554], ["Si", 0.8333, 0.0, 0.4554], ["Si", 0.6667, 0.1667, 0.4554], ["Si", 0.8333, 0.5, 0.4554], ["Si", 0.0, 0.8333, 0.4554], ["Si", 0.0, 0.3333, 0.4554], ["C", 1.0, 0.5, 0.4411], ["C", 0.1667, 0.8333, 0.4411], ["C", 0.0, 0.0, 0.4411], ["C", 0.1667, 0.3333, 0.4411], ["C", 0.3333, 0.6667, 0.4411], ["C", 0.3333, 0.1667, 0.4411], ["C", 0.5, 0.5, 0.4411], ["C", 0.6667, 0.8333, 0.4411], ["C", 0.5, 1.0, 0.4411], ["C", 0.6667, 0.3333, 0.4411], ["C", 0.8333, 0.6667, 0.4411], ["C", 0.8333, 0.1667, 0.4411], ["Si", 1.0, 0.5, 0.3976], ["Si", 0.1667, 0.8333, 0.3976], ["Si", 0.0, 0.0, 0.3976], ["Si", 0.1667, 0.3333, 0.3976], ["Si", 0.3333, 0.6667, 0.3976], ["Si", 0.3333, 0.1667, 0.3976], ["Si", 0.5, 0.5, 0.3976], ["Si", 0.6667, 0.8333, 0.3976], ["Si", 0.5, 1.0, 0.3976], ["Si", 0.6667, 0.3333, 0.3976], ["Si", 0.8333, 0.6667, 0.3976], ["Si", 0.8333, 0.1667, 0.3976], ["C", 0.1667, 0.6667, 0.3832], ["C", 0.3333, 0.0, 0.3832], ["C", 0.1667, 0.1667, 0.3832], ["C", 0.3333, 0.5, 0.3832], ["C", 0.5, 0.8333, 0.3832], ["C", 0.5, 0.3333, 0.3832], ["C", 0.6667, 0.6667, 0.3832], ["C", 0.8333, 0.0, 0.3832], ["C", 0.6667, 0.1667, 0.3832], ["C", 0.8333, 0.5, 0.3832], ["C", 0.0, 0.8333, 0.3832], ["C", 0.0, 0.3333, 0.3832], ["H", 0.1667, 0.6667, 0.3586], ["H", 0.3333, 0.0, 0.3586], ["H", 0.1667, 0.1667, 0.3586], ["H", 0.3333, 0.5, 0.3586], ["H", 0.5, 0.8333, 0.3586], ["H", 0.5, 0.3333, 0.3586], ["H", 0.6667, 0.6667, 0.3586], ["H", 0.8333, 0.0, 0.3586], ["H", 0.6667, 0.1667, 0.3586], ["H", 0.8333, 0.5, 0.3586], ["H", 0.0, 0.8333, 0.3586], ["H", 0.0, 0.3333, 0.3586], ["Si", 0.0015, 0.5087, 0.0018], ["Si", 0.1684, 0.8394, 0.0004], ["Si", 0.0005, 0.0047, 0.9999], ["Si", 0.1676, 0.3379, 0.0001], ["Si", 0.3333, 0.6762, 0.999], ["Si", 0.3337, 0.1727, 0.9993], ["Si", 0.5022, 0.5051, 0.9995], ["Si", 0.6675, 0.8396, 1.0], ["Si", 0.5026, 0.0053, 0.999], ["Si", 0.6666, 0.3378, 0.9992], ["Si", 0.8323, 0.6714, 0.0004], ["Si", 0.8368, 0.1747, 0.0007], ["C", 0.1674, 0.6732, 0.0153], ["C", 0.3359, 0.0058, 0.0138], ["C", 0.1664, 0.1706, 0.0143], ["C", 0.3344, 0.506, 0.0129], ["C", 0.5013, 0.8391, 0.0143], ["C", 0.5007, 0.3373, 0.0141], ["C", 0.6668, 0.672, 0.0144], ["C", 0.8354, 0.0064, 0.0144], ["C", 0.6683, 0.1721, 0.0137], ["C", 0.8316, 0.5039, 0.0145], ["C", 0.0, 0.8378, 0.0142], ["C", 0.0022, 0.3397, 0.0149], ["Si", 0.1671, 0.668, 0.058], ["Si", 0.334, 0.001, 0.0574], ["Si", 0.1666, 0.1672, 0.0577], ["Si", 0.3335, 0.5011, 0.0571], ["Si", 0.5001, 0.8343, 0.0575], ["Si", 0.5002, 0.3339, 0.0575], ["Si", 0.6665, 0.6675, 0.0577], ["Si", 0.8338, 0.0011, 0.0577], ["Si", 0.6666, 0.1674, 0.0575], ["Si", 0.8325, 0.5004, 0.0578], ["Si", 0.9999, 0.8341, 0.0577], ["Si", 0.0006, 0.3342, 0.058], ["C", 0.1667, 0.5, 0.0721], ["C", 0.3333, 0.8333, 0.0721], ["C", 0.1667, 1.0, 0.0721], ["C", 0.3333, 0.3333, 0.0721], ["C", 0.5, 0.6667, 0.0721], ["C", 0.5, 0.1667, 0.0721], ["C", 0.6667, 0.5, 0.0721], ["C", 0.8333, 0.8333, 0.0721], ["C", 0.6667, 1.0, 0.0721], ["C", 0.8333, 0.3333, 0.0721], ["C", 0.0, 0.6667, 0.0721], ["C", 0.0, 0.1667, 0.0721], ["Si", 0.1667, 0.5, 0.1155], ["Si", 0.3333, 0.8333, 0.1155], ["Si", 0.1667, 1.0, 0.1155], ["Si", 0.3333, 0.3333, 0.1155], ["Si", 0.5, 0.6667, 0.1155], ["Si", 0.5, 0.1667, 0.1155], ["Si", 0.6667, 0.5, 0.1155], ["Si", 0.8333, 0.8333, 0.1155], ["Si", 0.6667, 1.0, 0.1155], ["Si", 0.8333, 0.3333, 0.1155], ["Si", 0.0, 0.6667, 0.1155], ["Si", 0.0, 0.1667, 0.1155], ["C", 0.1667, 0.6667, 0.13], ["C", 0.3333, 0.0, 0.13], ["C", 0.1667, 0.1667, 0.13], ["C", 0.3333, 0.5, 0.13], ["C", 0.5, 0.8333, 0.13], ["C", 0.5, 0.3333, 0.13], ["C", 0.6667, 0.6667, 0.13], ["C", 0.8333, 0.0, 0.13], ["C", 0.6667, 0.1667, 0.13], ["C", 0.8333, 0.5, 0.13], ["C", 0.0, 0.8333, 0.13], ["C", 0.0, 0.3333, 0.13], ["Si", 0.1667, 0.6667, 0.1733], ["Si", 0.3333, 0.0, 0.1733], ["Si", 0.1667, 0.1667, 0.1733], ["Si", 0.3333, 0.5, 0.1733], ["Si", 0.5, 0.8333, 0.1733], ["Si", 0.5, 0.3333, 0.1733], ["Si", 0.6667, 0.6667, 0.1733], ["Si", 0.8333, 0.0, 0.1733], ["Si", 0.6667, 0.1667, 0.1733], ["Si", 0.8333, 0.5, 0.1733], ["Si", 0.0, 0.8333, 0.1733], ["Si", 0.0, 0.3333, 0.1733], ["C", 1.0, 0.5, 0.1876], ["C", 0.1667, 0.8333, 0.1876], ["C", 0.0, 0.0, 0.1876], ["C", 0.1667, 0.3333, 0.1876], ["C", 0.3333, 0.6667, 0.1876], ["C", 0.3333, 0.1667, 0.1876], ["C", 0.5, 0.5, 0.1876], ["C", 0.6667, 0.8333, 0.1876], ["C", 0.5, 1.0, 0.1876], ["C", 0.6667, 0.3333, 0.1876], ["C", 0.8333, 0.6667, 0.1876], ["C", 0.8333, 0.1667, 0.1876], ["Si", 1.0, 0.5, 0.2311], ["Si", 0.1667, 0.8333, 0.2311], ["Si", 0.0, 0.0, 0.2311], ["Si", 0.1667, 0.3333, 0.2311], ["Si", 0.3333, 0.6667, 0.2311], ["Si", 0.3333, 0.1667, 0.2311], ["Si", 0.5, 0.5, 0.2311], ["Si", 0.6667, 0.8333, 0.2311], ["Si", 0.5, 1.0, 0.2311], ["Si", 0.6667, 0.3333, 0.2311], ["Si", 0.8333, 0.6667, 0.2311], ["Si", 0.8333, 0.1667, 0.2311], ["C", 0.1667, 0.6667, 0.2455], ["C", 0.3333, 0.0, 0.2455], ["C", 0.1667, 0.1667, 0.2455], ["C", 0.3333, 0.5, 0.2455], ["C", 0.5, 0.8333, 0.2455], ["C", 0.5, 0.3333, 0.2455], ["C", 0.6667, 0.6667, 0.2455], ["C", 0.8333, 0.0, 0.2455], ["C", 0.6667, 0.1667, 0.2455], ["C", 0.8333, 0.5, 0.2455], ["C", 0.0, 0.8333, 0.2455], ["C", 0.0, 0.3333, 0.2455], ["H", 0.1667, 0.6667, 0.2701], ["H", 0.3333, 0.0, 0.2701], ["H", 0.1667, 0.1667, 0.2701], ["H", 0.3333, 0.5, 0.2701], ["H", 0.5, 0.8333, 0.2701], ["H", 0.5, 0.3333, 0.2701], ["H", 0.6667, 0.6667, 0.2701], ["H", 0.8333, 0.0, 0.2701], ["H", 0.6667, 0.1667, 0.2701], ["H", 0.8333, 0.5, 0.2701], ["H", 0.0, 0.8333, 0.2701], ["H", 0.0, 0.3333, 0.2701], ["O", 0.0115, 0.0139, 0.6671], ["O", 0.8534, 0.8728, 0.9076], ["O", 0.097, 0.2597, 0.8444], ["Hf", 0.5266, 0.1975, 0.6973], ["O", 0.6703, 0.9674, 0.7808], ["O", 0.4468, 0.4789, 0.8469], ["Hf", 0.3519, 0.5536, 0.8835], ["O", 0.7892, 0.5247, 0.7945], ["O", 0.7004, 0.0558, 0.9066], ["Hf", 0.0146, 0.3778, 0.9358], ["O", 0.4574, 0.9474, 0.8353], ["Hf", 0.6804, 0.8141, 0.7544], ["O", 0.9512, 0.132, 0.7818], ["O", 0.0028, 0.5113, 0.9645], ["Hf", 0.8108, 0.1729, 0.7591], ["O", 0.2294, 0.3693, 0.7827], ["O", 0.5209, 0.8099, 0.7226], ["O", 0.1022, 0.7607, 0.7848], ["O", 0.1476, 0.6381, 0.7283], ["Hf", 0.6477, 0.977, 0.6947], ["O", 0.5037, 0.3347, 0.7249], ["O", 0.6503, 0.824, 0.6669], ["O", 0.665, 0.3401, 0.9608], ["O", 0.8488, 0.633, 0.9061], ["O", 0.9796, 0.9374, 0.8219], ["O", 0.4907, 0.3675, 0.781], ["Hf", 0.6468, 0.9743, 0.8262], ["O", 0.1249, 0.7364, 0.9095], ["Hf", 0.3196, 0.2966, 0.7475], ["O", 0.8395, 0.6502, 0.849], ["O", 0.0007, 0.1878, 0.9123], ["O", 0.8545, 0.3439, 0.9073], ["O", 0.5918, 0.296, 0.8363], ["O", 0.4905, 0.5009, 0.6668], ["O", 0.2976, 0.4668, 0.7278], ["O", 0.9487, 0.4432, 0.8489], ["Hf", 0.9318, 0.7458, 0.8061], ["O", 0.1568, 0.3301, 0.9618], ["Hf", 0.1673, 0.9938, 0.6928], ["Hf", 0.7408, 0.7312, 0.8752], ["O", 0.846, 0.1858, 0.9623], ["O", 0.8297, 0.1427, 0.6671], ["O", 0.9965, 0.5018, 0.6669], ["O", 0.3281, 0.6982, 0.9627], ["O", 0.1419, 0.0061, 0.9107], ["O", 0.9832, 0.3038, 0.7277], ["O", 0.58, 0.3302, 0.9035], ["Hf", 0.3803, 0.5394, 0.808], ["O", 0.8192, 0.7485, 0.7684], ["O", 0.2461, 0.1262, 0.7773], ["Hf", 0.3339, 0.8379, 0.9289], ["O", 0.8207, 0.5056, 0.727], ["O", 0.8318, 0.6709, 0.9624], ["O", 0.4286, 0.0311, 0.9075], ["Hf", 0.0086, 0.8232, 0.9314], ["O", 0.3409, 0.6629, 0.6671], ["Hf", 0.0082, 0.1879, 0.695], ["Hf", 0.1288, 0.4739, 0.7551], ["O", 0.3104, 0.1605, 0.8355], ["O", 0.1672, 0.846, 0.9627], ["O", 0.8128, 0.0108, 0.725], ["O", 0.3161, 0.3366, 0.8984], ["O", 0.5518, 0.6798, 0.788], ["O", 0.3418, 0.154, 0.6669], ["O", 0.6672, 0.8288, 0.8494], ["Hf", 0.1944, 0.1883, 0.9299], ["O", 0.1511, 0.3247, 0.6661], ["O", 0.6105, 0.6281, 0.7284], ["O", 0.3195, 0.6314, 0.842], ["O", 0.3638, 0.9521, 0.7827], ["O", 0.2684, 0.6372, 0.7849], ["Hf", 0.446, 0.3063, 0.8656], ["O", 0.6546, 0.2026, 0.7859], ["O", 0.9987, 0.0026, 0.9613], ["O", 0.8497, 0.6667, 0.6673], ["Hf", 0.6143, 0.1704, 0.9243], ["O", 0.1536, 0.8277, 0.6663], ["Hf", 0.8129, 0.0053, 0.9332], ["Hf", 0.9567, 0.273, 0.8706], ["O", 0.5735, 0.5905, 0.8999], ["O", 0.1566, 0.1541, 0.7182], ["Hf", 0.6578, 0.5055, 0.9328], ["Hf", 0.1006, 0.14, 0.8088], ["Hf", 0.9691, 0.6265, 0.6967], ["O", 0.6797, 0.8571, 0.9629], ["O", 0.5132, 0.0165, 0.667], ["Hf", 0.2289, 0.8387, 0.7471], ["O", 0.9401, 0.3784, 0.7809], ["O", 0.3248, 0.1823, 0.9622], ["O", 0.4035, 0.7351, 0.9028], ["O", 0.6605, 0.3268, 0.6659], ["Hf", 0.6803, 0.5153, 0.7538], ["Hf", 0.4402, 0.1625, 0.8], ["Hf", 0.4481, 0.6109, 0.6975], ["O", 0.3389, 0.0191, 0.7192], ["Hf", 0.988, 0.6124, 0.8755], ["O", 0.1129, 0.7531, 0.844], ["Hf", 0.7895, 0.3599, 0.8152], ["Hf", 0.275, 0.7836, 0.8171], ["O", 0.0601, 0.8282, 0.7226], ["O", 0.5182, 0.5065, 0.9624], ["O", 0.7881, 0.1702, 0.8409], ["O", 0.6559, 0.1438, 0.7213], ["O", 0.1352, 0.4673, 0.8961], ["O", 0.5072, 0.0127, 0.9611]]}, "structure_after_r2scan": {"lattice_angstrom": [[9.228, 5.328, 0.0], [-9.228, 5.328, 0.0], [0.0, 0.0, 43.589]], "sites_fractional": [["Si", 0.9979, 0.4955, 0.6289], ["Si", 0.1637, 0.8274, 0.6283], ["Si", 0.0003, 0.997, 0.6283], ["Si", 0.1652, 0.3309, 0.6286], ["Si", 0.3322, 0.663, 0.6297], ["Si", 0.3354, 0.1638, 0.6288], ["Si", 0.4973, 0.4963, 0.6296], ["Si", 0.6629, 0.826, 0.6287], ["Si", 0.5003, 0.9987, 0.6285], ["Si", 0.6667, 0.3317, 0.6288], ["Si", 0.8335, 0.6631, 0.6296], ["Si", 0.832, 0.1606, 0.6286], ["C", 0.1659, 0.6627, 0.6147], ["C", 0.3324, 0.9961, 0.6147], ["C", 0.168, 0.1646, 0.6148], ["C", 0.3317, 0.4971, 0.6146], ["C", 0.4986, 0.8311, 0.6147], ["C", 0.4992, 0.3311, 0.6148], ["C", 0.6657, 0.662, 0.6151], ["C", 0.8319, 0.9944, 0.6147], ["C", 0.6674, 0.1646, 0.6145], ["C", 0.8324, 0.4972, 0.6143], ["C", 0.9988, 0.8309, 0.6143], ["C", 0.9975, 0.3288, 0.6146], ["Si", 0.1667, 0.6659, 0.5713], ["Si", 0.3331, 0.9991, 0.5711], ["Si", 0.1673, 0.1664, 0.5712], ["Si", 0.3329, 0.4995, 0.5713], ["Si", 0.4994, 0.8329, 0.5712], ["Si", 0.4996, 0.3332, 0.5712], ["Si", 0.6666, 0.6657, 0.5714], ["Si", 0.833, 0.9987, 0.5711], ["Si", 0.6672, 0.1665, 0.5711], ["Si", 0.833, 0.4995, 0.5712], ["Si", 0.9995, 0.8329, 0.5711], ["Si", 0.9992, 0.3326, 0.5711], ["C", 0.1667, 0.5, 0.5566], ["C", 0.3333, 0.8333, 0.5566], ["C", 0.1667, 1.0, 0.5566], ["C", 0.3333, 0.3333, 0.5566], ["C", 0.5, 0.6667, 0.5566], ["C", 0.5, 0.1667, 0.5566], ["C", 0.6667, 0.5, 0.5566], ["C", 0.8333, 0.8333, 0.5566], ["C", 0.6667, 1.0, 0.5566], ["C", 0.8333, 0.3333, 0.5566], ["C", 0.0, 0.6667, 0.5566], ["C", 0.0, 0.1667, 0.5566], ["Si", 0.1667, 0.5, 0.5132], ["Si", 0.3333, 0.8333, 0.5132], ["Si", 0.1667, 1.0, 0.5132], ["Si", 0.3333, 0.3333, 0.5132], ["Si", 0.5, 0.6667, 0.5132], ["Si", 0.5, 0.1667, 0.5132], ["Si", 0.6667, 0.5, 0.5132], ["Si", 0.8333, 0.8333, 0.5132], ["Si", 0.6667, 1.0, 0.5132], ["Si", 0.8333, 0.3333, 0.5132], ["Si", 0.0, 0.6667, 0.5132], ["Si", 0.0, 0.1667, 0.5132], ["C", 0.1667, 0.6667, 0.4987], ["C", 0.3333, 0.0, 0.4987], ["C", 0.1667, 0.1667, 0.4987], ["C", 0.3333, 0.5, 0.4987], ["C", 0.5, 0.8333, 0.4987], ["C", 0.5, 0.3333, 0.4987], ["C", 0.6667, 0.6667, 0.4987], ["C", 0.8333, 0.0, 0.4987], ["C", 0.6667, 0.1667, 0.4987], ["C", 0.8333, 0.5, 0.4987], ["C", 0.0, 0.8333, 0.4987], ["C", 0.0, 0.3333, 0.4987], ["Si", 0.1667, 0.6667, 0.4554], ["Si", 0.3333, 0.0, 0.4554], ["Si", 0.1667, 0.1667, 0.4554], ["Si", 0.3333, 0.5, 0.4554], ["Si", 0.5, 0.8333, 0.4554], ["Si", 0.5, 0.3333, 0.4554], ["Si", 0.6667, 0.6667, 0.4554], ["Si", 0.8333, 0.0, 0.4554], ["Si", 0.6667, 0.1667, 0.4554], ["Si", 0.8333, 0.5, 0.4554], ["Si", 0.0, 0.8333, 0.4554], ["Si", 0.0, 0.3333, 0.4554], ["C", 1.0, 0.5, 0.4411], ["C", 0.1667, 0.8333, 0.4411], ["C", 0.0, 0.0, 0.4411], ["C", 0.1667, 0.3333, 0.4411], ["C", 0.3333, 0.6667, 0.4411], ["C", 0.3333, 0.1667, 0.4411], ["C", 0.5, 0.5, 0.4411], ["C", 0.6667, 0.8333, 0.4411], ["C", 0.5, 1.0, 0.4411], ["C", 0.6667, 0.3333, 0.4411], ["C", 0.8333, 0.6667, 0.4411], ["C", 0.8333, 0.1667, 0.4411], ["Si", 1.0, 0.5, 0.3976], ["Si", 0.1667, 0.8333, 0.3976], ["Si", 0.0, 0.0, 0.3976], ["Si", 0.1667, 0.3333, 0.3976], ["Si", 0.3333, 0.6667, 0.3976], ["Si", 0.3333, 0.1667, 0.3976], ["Si", 0.5, 0.5, 0.3976], ["Si", 0.6667, 0.8333, 0.3976], ["Si", 0.5, 1.0, 0.3976], ["Si", 0.6667, 0.3333, 0.3976], ["Si", 0.8333, 0.6667, 0.3976], ["Si", 0.8333, 0.1667, 0.3976], ["C", 0.1667, 0.6667, 0.3832], ["C", 0.3333, 0.0, 0.3832], ["C", 0.1667, 0.1667, 0.3832], ["C", 0.3333, 0.5, 0.3832], ["C", 0.5, 0.8333, 0.3832], ["C", 0.5, 0.3333, 0.3832], ["C", 0.6667, 0.6667, 0.3832], ["C", 0.8333, 0.0, 0.3832], ["C", 0.6667, 0.1667, 0.3832], ["C", 0.8333, 0.5, 0.3832], ["C", 0.0, 0.8333, 0.3832], ["C", 0.0, 0.3333, 0.3832], ["H", 0.1667, 0.6667, 0.3586], ["H", 0.3333, 0.0, 0.3586], ["H", 0.1667, 0.1667, 0.3586], ["H", 0.3333, 0.5, 0.3586], ["H", 0.5, 0.8333, 0.3586], ["H", 0.5, 0.3333, 0.3586], ["H", 0.6667, 0.6667, 0.3586], ["H", 0.8333, 0.0, 0.3586], ["H", 0.6667, 0.1667, 0.3586], ["H", 0.8333, 0.5, 0.3586], ["H", 0.0, 0.8333, 0.3586], ["H", 0.0, 0.3333, 0.3586], ["Si", 0.0013, 0.5052, 0.0011], ["Si", 0.1682, 0.8363, 0.0002], ["Si", 0.0, 0.0024, 1.0], ["Si", 0.1673, 0.3355, 1.0], ["Si", 0.3331, 0.6728, 0.999], ["Si", 0.3334, 0.1703, 0.9993], ["Si", 0.502, 0.5027, 0.9994], ["Si", 0.6665, 0.8369, 0.9999], ["Si", 0.5018, 0.0023, 0.999], ["Si", 0.6661, 0.3347, 0.9995], ["Si", 0.8321, 0.6686, 0.0002], ["Si", 0.8348, 0.1713, 0.0002], ["C", 0.1669, 0.6702, 0.015], ["C", 0.3353, 0.0034, 0.0135], ["C", 0.1663, 0.1685, 0.0142], ["C", 0.3342, 0.5035, 0.0128], ["C", 0.5007, 0.8365, 0.0142], ["C", 0.5005, 0.3352, 0.0141], ["C", 0.6668, 0.67, 0.0142], ["C", 0.8346, 0.0039, 0.0141], ["C", 0.6675, 0.1692, 0.0137], ["C", 0.8321, 0.5016, 0.0142], ["C", 0.0001, 0.8356, 0.0138], ["C", 0.0012, 0.3366, 0.0144], ["Si", 0.1669, 0.6674, 0.0578], ["Si", 0.3339, 0.0005, 0.0573], ["Si", 0.1664, 0.1668, 0.0576], ["Si", 0.3336, 0.5007, 0.0571], ["Si", 0.4999, 0.8338, 0.0574], ["Si", 0.5001, 0.3334, 0.0575], ["Si", 0.6665, 0.6672, 0.0576], ["Si", 0.8337, 0.0008, 0.0576], ["Si", 0.6665, 0.1669, 0.0575], ["Si", 0.8327, 0.5001, 0.0577], ["Si", 0.9999, 0.8336, 0.0576], ["Si", 0.0002, 0.3336, 0.0578], ["C", 0.1667, 0.5, 0.0721], ["C", 0.3333, 0.8333, 0.0721], ["C", 0.1667, 1.0, 0.0721], ["C", 0.3333, 0.3333, 0.0721], ["C", 0.5, 0.6667, 0.0721], ["C", 0.5, 0.1667, 0.0721], ["C", 0.6667, 0.5, 0.0721], ["C", 0.8333, 0.8333, 0.0721], ["C", 0.6667, 1.0, 0.0721], ["C", 0.8333, 0.3333, 0.0721], ["C", 0.0, 0.6667, 0.0721], ["C", 0.0, 0.1667, 0.0721], ["Si", 0.1667, 0.5, 0.1155], ["Si", 0.3333, 0.8333, 0.1155], ["Si", 0.1667, 1.0, 0.1155], ["Si", 0.3333, 0.3333, 0.1155], ["Si", 0.5, 0.6667, 0.1155], ["Si", 0.5, 0.1667, 0.1155], ["Si", 0.6667, 0.5, 0.1155], ["Si", 0.8333, 0.8333, 0.1155], ["Si", 0.6667, 1.0, 0.1155], ["Si", 0.8333, 0.3333, 0.1155], ["Si", 0.0, 0.6667, 0.1155], ["Si", 0.0, 0.1667, 0.1155], ["C", 0.1667, 0.6667, 0.13], ["C", 0.3333, 0.0, 0.13], ["C", 0.1667, 0.1667, 0.13], ["C", 0.3333, 0.5, 0.13], ["C", 0.5, 0.8333, 0.13], ["C", 0.5, 0.3333, 0.13], ["C", 0.6667, 0.6667, 0.13], ["C", 0.8333, 0.0, 0.13], ["C", 0.6667, 0.1667, 0.13], ["C", 0.8333, 0.5, 0.13], ["C", 0.0, 0.8333, 0.13], ["C", 0.0, 0.3333, 0.13], ["Si", 0.1667, 0.6667, 0.1733], ["Si", 0.3333, 0.0, 0.1733], ["Si", 0.1667, 0.1667, 0.1733], ["Si", 0.3333, 0.5, 0.1733], ["Si", 0.5, 0.8333, 0.1733], ["Si", 0.5, 0.3333, 0.1733], ["Si", 0.6667, 0.6667, 0.1733], ["Si", 0.8333, 0.0, 0.1733], ["Si", 0.6667, 0.1667, 0.1733], ["Si", 0.8333, 0.5, 0.1733], ["Si", 0.0, 0.8333, 0.1733], ["Si", 0.0, 0.3333, 0.1733], ["C", 1.0, 0.5, 0.1876], ["C", 0.1667, 0.8333, 0.1876], ["C", 0.0, 0.0, 0.1876], ["C", 0.1667, 0.3333, 0.1876], ["C", 0.3333, 0.6667, 0.1876], ["C", 0.3333, 0.1667, 0.1876], ["C", 0.5, 0.5, 0.1876], ["C", 0.6667, 0.8333, 0.1876], ["C", 0.5, 1.0, 0.1876], ["C", 0.6667, 0.3333, 0.1876], ["C", 0.8333, 0.6667, 0.1876], ["C", 0.8333, 0.1667, 0.1876], ["Si", 1.0, 0.5, 0.2311], ["Si", 0.1667, 0.8333, 0.2311], ["Si", 0.0, 0.0, 0.2311], ["Si", 0.1667, 0.3333, 0.2311], ["Si", 0.3333, 0.6667, 0.2311], ["Si", 0.3333, 0.1667, 0.2311], ["Si", 0.5, 0.5, 0.2311], ["Si", 0.6667, 0.8333, 0.2311], ["Si", 0.5, 1.0, 0.2311], ["Si", 0.6667, 0.3333, 0.2311], ["Si", 0.8333, 0.6667, 0.2311], ["Si", 0.8333, 0.1667, 0.2311], ["C", 0.1667, 0.6667, 0.2455], ["C", 0.3333, 0.0, 0.2455], ["C", 0.1667, 0.1667, 0.2455], ["C", 0.3333, 0.5, 0.2455], ["C", 0.5, 0.8333, 0.2455], ["C", 0.5, 0.3333, 0.2455], ["C", 0.6667, 0.6667, 0.2455], ["C", 0.8333, 0.0, 0.2455], ["C", 0.6667, 0.1667, 0.2455], ["C", 0.8333, 0.5, 0.2455], ["C", 0.0, 0.8333, 0.2455], ["C", 0.0, 0.3333, 0.2455], ["H", 0.1667, 0.6667, 0.2701], ["H", 0.3333, 0.0, 0.2701], ["H", 0.1667, 0.1667, 0.2701], ["H", 0.3333, 0.5, 0.2701], ["H", 0.5, 0.8333, 0.2701], ["H", 0.5, 0.3333, 0.2701], ["H", 0.6667, 0.6667, 0.2701], ["H", 0.8333, 0.0, 0.2701], ["H", 0.6667, 0.1667, 0.2701], ["H", 0.8333, 0.5, 0.2701], ["H", 0.0, 0.8333, 0.2701], ["H", 0.0, 0.3333, 0.2701], ["O", 0.0136, 0.0086, 0.667], ["O", 0.8536, 0.8597, 0.9086], ["O", 0.054, 0.2123, 0.8461], ["Hf", 0.5263, 0.1924, 0.6978], ["O", 0.6698, 0.9763, 0.7779], ["O", 0.4301, 0.4578, 0.8453], ["Hf", 0.3427, 0.5404, 0.8822], ["O", 0.7811, 0.5067, 0.7933], ["O", 0.7232, 0.0647, 0.9031], ["Hf", 0.0171, 0.3716, 0.9348], ["O", 0.4449, 0.9365, 0.8325], ["Hf", 0.6846, 0.8172, 0.7543], ["O", 0.9484, 0.1123, 0.7797], ["O", 0.0033, 0.5038, 0.9637], ["Hf", 0.8074, 0.1674, 0.7577], ["O", 0.213, 0.3535, 0.7838], ["O", 0.5178, 0.8072, 0.7226], ["O", 0.0931, 0.7344, 0.7834], ["O", 0.1409, 0.6207, 0.7268], ["Hf", 0.6461, 0.9707, 0.694], ["O", 0.5053, 0.3224, 0.7288], ["O", 0.6484, 0.8192, 0.6665], ["O", 0.664, 0.3334, 0.961], ["O", 0.848, 0.6165, 0.9066], ["O", 0.9913, 0.9209, 0.8192], ["O", 0.4887, 0.4429, 0.7788], ["Hf", 0.6239, 0.9285, 0.8228], ["O", 0.1256, 0.7271, 0.9084], ["Hf", 0.3224, 0.2949, 0.7495], ["O", 0.8322, 0.6269, 0.8493], ["O", 0.0008, 0.1807, 0.9131], ["O", 0.8522, 0.3431, 0.9072], ["O", 0.5834, 0.2819, 0.8371], ["O", 0.4882, 0.4976, 0.667], ["O", 0.2967, 0.4598, 0.7282], ["O", 0.9216, 0.4036, 0.8496], ["Hf", 0.9284, 0.7225, 0.8071], ["O", 0.1562, 0.3259, 0.9617], ["Hf", 0.169, 0.9888, 0.6936], ["Hf", 0.7438, 0.7153, 0.8759], ["O", 0.8398, 0.1779, 0.9614], ["O", 0.8306, 0.1378, 0.6669], ["O", 0.9948, 0.4963, 0.6662], ["O", 0.3283, 0.6912, 0.9625], ["O", 0.1437, 0.9976, 0.9113], ["O", 0.9814, 0.2934, 0.7269], ["O", 0.5717, 0.3134, 0.9048], ["Hf", 0.3919, 0.5329, 0.8048], ["O", 0.8071, 0.7356, 0.7706], ["O", 0.276, 0.1383, 0.7814], ["Hf", 0.3335, 0.8262, 0.9286], ["O", 0.8179, 0.4992, 0.7253], ["O", 0.8307, 0.6657, 0.9621], ["O", 0.4398, 0.0161, 0.9061], ["Hf", 0.0097, 0.8108, 0.9309], ["O", 0.3399, 0.6603, 0.6671], ["Hf", 0.0096, 0.1787, 0.6946], ["Hf", 0.1214, 0.4581, 0.7549], ["O", 0.3041, 0.1334, 0.8405], ["O", 0.1672, 0.8388, 0.9624], ["O", 0.8113, 0.0005, 0.7239], ["O", 0.3081, 0.3282, 0.8985], ["O", 0.557, 0.7278, 0.7945], ["O", 0.3411, 0.1498, 0.6671], ["O", 0.6796, 0.8236, 0.8517], ["Hf", 0.1905, 0.1791, 0.9304], ["O", 0.1497, 0.3195, 0.6661], ["O", 0.6144, 0.6336, 0.7277], ["O", 0.3195, 0.6212, 0.8409], ["O", 0.3504, 0.9228, 0.7821], ["O", 0.2677, 0.6212, 0.7831], ["Hf", 0.4389, 0.2939, 0.8665], ["O", 0.6314, 0.1956, 0.7842], ["O", 0.9974, 0.0003, 0.9611], ["O", 0.8474, 0.6626, 0.6668], ["Hf", 0.6173, 0.1626, 0.9247], ["O", 0.1515, 0.8236, 0.6661], ["Hf", 0.8167, 0.9967, 0.9334], ["Hf", 0.9065, 0.2235, 0.8708], ["O", 0.5713, 0.5713, 0.8983], ["O", 0.159, 0.1484, 0.7192], ["Hf", 0.6551, 0.4946, 0.9334], ["Hf", 0.0924, 0.1284, 0.8089], ["Hf", 0.9667, 0.6201, 0.6955], ["O", 0.6779, 0.8536, 0.9626], ["O", 0.5129, 0.0128, 0.6668], ["Hf", 0.2243, 0.8191, 0.7454], ["O", 0.9302, 0.3615, 0.7807], ["O", 0.3249, 0.1774, 0.9621], ["O", 0.4031, 0.7216, 0.9026], ["O", 0.6561, 0.3225, 0.6661], ["Hf", 0.6821, 0.516, 0.7529], ["Hf", 0.4286, 0.1099, 0.8064], ["Hf", 0.4446, 0.6067, 0.6977], ["O", 0.3395, 0.0062, 0.7186], ["Hf", 0.9796, 0.5767, 0.8777], ["O", 0.0936, 0.7064, 0.8425], ["Hf", 0.7726, 0.339, 0.8145], ["Hf", 0.2603, 0.7532, 0.816], ["O", 0.0587, 0.8192, 0.7226], ["O", 0.5177, 0.502, 0.9622], ["O", 0.7588, 0.1322, 0.8366], ["O", 0.66, 0.1412, 0.7204], ["O", 0.1289, 0.4681, 0.895], ["O", 0.5074, 0.0071, 0.9609]]}, "definitions": "The barrier for holes is the channel's valence edge less the insulator's, and that for electrons is the insulator's conduction edge less the channel's. By our own rule, the glass's valence edge passes over one filled level for every 20 anions, which in oxides usually puts it 0.2 to 0.7 eV under the highest, and with nitrogen can put it further. Its conduction edge passes over up to as many empty levels that are spread over fewer than ten atoms.", "notes_on_the_results": {"known_limit": "Against 12 measured cases on GaN and SiC, ten of this method's conduction edges were within about 0.8 eV, as often high as low. MgO's was about 3 eV too low, and that of an oxide of Al and Ti 1.5 eV too high. So a change in the barrier for electrons between insulators was no better than predicting none. "}, "run_times": ["r²SCAN and HSE06 on the channel's crystal (8 atoms): 8 s on 16 vCPUs (Intel Xeon).", "melt, quench and vibrations of the glass with PET-MAD, 6 runs (99 atoms): 858 to 1,550 s each on 4 vCPUs (AMD EPYC, Intel Xeon).", "r²SCAN relaxation of the glass in the DFT code, 6 runs (99 atoms): 121 to 575 s each on 16 vCPUs (AMD EPYC, Intel Xeon).", "levels of the glass in the DFT code, once with HSE06 and twice with dielectric-dependent PBE0, 6 runs (99 atoms): 457 to 883 s each on 16 vCPUs (AMD EPYC, Intel Xeon).", "melt and quench of the insulator on the channel with PET-MAD, 10 runs (273 atoms): 792 to 1,488 s each on 16 vCPUs (AMD EPYC, Intel Xeon).", "r²SCAN relaxation of the stack in the DFT code, 10 runs (369 atoms): 219 to 499 s each on 16 vCPUs (AMD EPYC)."]}